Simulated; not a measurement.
{"series": "Core levels after adsorption of TiF4 on hydroxylated amorphous oxides", "what_changes": "the oxide", "about": "These values are gathered from the members' own records, and the series may have further members that aren't given here. A pair of members is compared in the methods that have both. The methods disagree on it if two put it in opposite orders, each by more than any stated margin, and it's otherwise too close to tell if one is within that margin. Signs are counted likewise. A percentage is null where the mean size is within the margin. Agreement between methods doesn't show that they're right.", "quantities": [{"quantity": "Ti 2p3/2 binding energy from the clean face's vacuum level, in eV", "methods_and_checks": ["Plane-wave PAW DFT in VASP 6.6.1, as the difference of total energies with and without a core hole, corrected on a surface for the hole's periodic images. Each functional takes the same structure, which r²SCAN+rVV10 in our DFT code relaxed, mostly from a learned potential's proposal. Each element's binding energies are tied to one measured line, so the functionals' agreement on their size shows little, and it's their changes between members that test them. The runs have a frozen core, and on our test molecules r²SCAN's 2p shifts of Al, Si, P and S were on average 6 to 7% larger than all-electron PySCF's, by up to 0.6 eV, and some metals' were off by as large a share or more. A small shift whose initial- and final-state parts nearly cancel can be off by a larger one. A member with unlike atoms of an element gives the sort that its note names. Unless the quantity names an element, that atom can be of another element from one member to the next, as the one that binds comes first. Outside metals each face has its own zero, its vacuum level, so a change of binding energy between faces includes that of their potentials, and spectra wouldn't show it as it stands. Members can differ in their site and coverage, and their own records have the known errors."], "members": [{"member": "amorphous Al₂O₃ with 7.2 OH per nm²", "note": "2p3/2 of Ti in TiF4, bonded to 4 F, and to 3 O of the surface; its own record has a doubt; its sort is unchecked against measurements. Its energy was slow to settle, probably as electrons drifted into a level that the hole pulls down, so every functional's value may include some or all of that transfer. Its values, but for PBEsol's, are from a second start, which stops sooner, with less transfer of electrons, and where a transfer is real the first may be the better.", "r²SCAN": 464.1, "HSE06": 464.44, "PBEsol": 463.6}, {"member": "amorphous SiO₂ with 4.1 OH per nm²", "note": "2p3/2 of Ti in TiF4, bonded to 4 F, and to 2 O of the surface; its own record has a doubt; its sort is unchecked against measurements. Its energy was slow to settle, probably as electrons drifted into a level that the hole pulls down, so every functional's value may include some or all of that transfer. Its values, but for PBEsol's, are from a second start, which stops sooner, with less transfer of electrons, and where a transfer is real the first may be the better.", "r²SCAN": 465.51, "HSE06": 465.86, "PBEsol": 465.0}, {"member": "amorphous HfO₂ with 6.7 OH per nm²", "note": "2p3/2 of Ti in TiF4, bonded to 4 F, and to 2 O of the surface; its own record has a doubt; its sort is unchecked against measurements. Its energy was slow to settle, probably as electrons drifted into a level that the hole pulls down, so every functional's value may include some or all of that transfer. Its values, but for PBEsol's, are from a second start, which stops sooner, with less transfer of electrons, and where a transfer is real the first may be the better.", "HSE06": 464.23, "PBEsol": 463.3}]}, {"quantity": "shift from free TiF4's Ti bonded to 4 F, in eV", "methods_and_checks": ["Plane-wave PAW DFT in VASP 6.6.1, as the difference of total energies with and without a core hole, corrected on a surface for the hole's periodic images. Each functional takes the same structure, which r²SCAN+rVV10 in our DFT code relaxed, mostly from a learned potential's proposal. Each element's binding energies are tied to one measured line, so the functionals' agreement on their size shows little, and it's their changes between members that test them. The runs have a frozen core, and on our test molecules r²SCAN's 2p shifts of Al, Si, P and S were on average 6 to 7% larger than all-electron PySCF's, by up to 0.6 eV, and some metals' were off by as large a share or more. A small shift whose initial- and final-state parts nearly cancel can be off by a larger one. A member with unlike atoms of an element gives the sort that its note names. Unless the quantity names an element, that atom can be of another element from one member to the next, as the one that binds comes first. Outside metals each face has its own zero, its vacuum level, so a change of binding energy between faces includes that of their potentials, and spectra wouldn't show it as it stands. Members can differ in their site and coverage, and their own records have the known errors."], "members": [{"member": "amorphous Al₂O₃ with 7.2 OH per nm²", "note": "2p3/2 of Ti in TiF4, bonded to 4 F, and to 3 O of the surface; counted from free TiF4's Ti bonded to 4 F; its own record has a doubt; its sort is unchecked against measurements. Its energy was slow to settle, probably as electrons drifted into a level that the hole pulls down, so every functional's value may include some or all of that transfer. Its values, but for PBEsol's, are from a second start, which stops sooner, with less transfer of electrons, and where a transfer is real the first may be the better.", "r²SCAN": -3.27, "HSE06": -3.2, "PBEsol": -3.34}, {"member": "amorphous SiO₂ with 4.1 OH per nm²", "note": "2p3/2 of Ti in TiF4, bonded to 4 F, and to 2 O of the surface; counted from free TiF4's Ti bonded to 4 F; its own record has a doubt; its sort is unchecked against measurements. Its energy was slow to settle, probably as electrons drifted into a level that the hole pulls down, so every functional's value may include some or all of that transfer. Its values, but for PBEsol's, are from a second start, which stops sooner, with less transfer of electrons, and where a transfer is real the first may be the better.", "r²SCAN": -1.86, "HSE06": -1.78, "PBEsol": -1.94}, {"member": "amorphous HfO₂ with 6.7 OH per nm²", "note": "2p3/2 of Ti in TiF4, bonded to 4 F, and to 2 O of the surface; counted from free TiF4's Ti bonded to 4 F; its own record has a doubt; its sort is unchecked against measurements. Its energy was slow to settle, probably as electrons drifted into a level that the hole pulls down, so every functional's value may include some or all of that transfer. Its values, but for PBEsol's, are from a second start, which stops sooner, with less transfer of electrons, and where a transfer is real the first may be the better.", "HSE06": -3.41, "PBEsol": -3.64}]}, {"quantity": "F 1s binding energy from the clean face's vacuum level, in eV", "methods_and_checks": ["Plane-wave PAW DFT in VASP 6.6.1, as the difference of total energies with and without a core hole, corrected on a surface for the hole's periodic images. Each functional takes the same structure, which r²SCAN+rVV10 in our DFT code relaxed, mostly from a learned potential's proposal. Each element's binding energies are tied to one measured line, so the functionals' agreement on their size shows little, and it's their changes between members that test them. The runs have a frozen core, and on our test molecules r²SCAN's 2p shifts of Al, Si, P and S were on average 6 to 7% larger than all-electron PySCF's, by up to 0.6 eV, and some metals' were off by as large a share or more. A small shift whose initial- and final-state parts nearly cancel can be off by a larger one. A member with unlike atoms of an element gives the sort that its note names. Unless the quantity names an element, that atom can be of another element from one member to the next, as the one that binds comes first. Outside metals each face has its own zero, its vacuum level, so a change of binding energy between faces includes that of their potentials, and spectra wouldn't show it as it stands. Members can differ in their site and coverage, and their own records have the known errors."], "members": [{"member": "amorphous Al₂O₃ with 7.2 OH per nm²", "note": "1s of F in TiF4, bonded to Ti, and to Al of the surface; its own record has a doubt; its sort is unchecked against measurements", "r²SCAN": 690.04, "HSE06": 690.02, "PBEsol": 689.98}, {"member": "amorphous SiO₂ with 4.1 OH per nm²", "note": "1s of F in TiF4, bonded to Ti; its sort is unchecked against measurements", "r²SCAN": 690.51, "HSE06": 690.49, "PBEsol": 690.47}, {"member": "amorphous HfO₂ with 6.7 OH per nm²", "note": "1s of F in TiF4, bonded to Ti, and to Hf of the surface; its own record has a doubt; its sort is unchecked against measurements", "r²SCAN": 689.78, "HSE06": 689.78, "PBEsol": 689.7}], "agreement": {"margin": 0.1, "all methods": {"on_each_member's_sign": {"agree": 3, "disagree": 0}, "on_each_pair's_order": {"agree": 3, "disagree": 0}}, "HSE06 against r²SCAN": {"on_each_member's_sign": {"agree": 3, "disagree": 0}, "on_each_pair's_order": {"agree": 3, "disagree": 0}, "mean_difference": -0.0133, "mean_absolute_difference_as_percent_of_the_mean_size": 0.0, "mean_absolute_difference_in_changes_between_members_as_percent_of_their_mean_size": 2.7}, "PBEsol against r²SCAN": {"on_each_member's_sign": {"agree": 3, "disagree": 0}, "on_each_pair's_order": {"agree": 3, "disagree": 0}, "mean_difference": -0.06, "mean_absolute_difference_as_percent_of_the_mean_size": 0.0, "mean_absolute_difference_in_changes_between_members_as_percent_of_their_mean_size": 5.5}}}, {"quantity": "shift from free TiF4's F bonded to Ti, in eV", "methods_and_checks": ["Plane-wave PAW DFT in VASP 6.6.1, as the difference of total energies with and without a core hole, corrected on a surface for the hole's periodic images. Each functional takes the same structure, which r²SCAN+rVV10 in our DFT code relaxed, mostly from a learned potential's proposal. Each element's binding energies are tied to one measured line, so the functionals' agreement on their size shows little, and it's their changes between members that test them. The runs have a frozen core, and on our test molecules r²SCAN's 2p shifts of Al, Si, P and S were on average 6 to 7% larger than all-electron PySCF's, by up to 0.6 eV, and some metals' were off by as large a share or more. A small shift whose initial- and final-state parts nearly cancel can be off by a larger one. A member with unlike atoms of an element gives the sort that its note names. Unless the quantity names an element, that atom can be of another element from one member to the next, as the one that binds comes first. Outside metals each face has its own zero, its vacuum level, so a change of binding energy between faces includes that of their potentials, and spectra wouldn't show it as it stands. Members can differ in their site and coverage, and their own records have the known errors."], "members": [{"member": "amorphous Al₂O₃ with 7.2 OH per nm²", "note": "1s of F in TiF4, bonded to Ti, and to Al of the surface; counted from free TiF4's F bonded to Ti; its own record has a doubt; its sort is unchecked against measurements", "r²SCAN": -2.78, "HSE06": -2.83, "PBEsol": -2.83}, {"member": "amorphous SiO₂ with 4.1 OH per nm²", "note": "1s of F in TiF4, bonded to Ti; counted from free TiF4's F bonded to Ti; its sort is unchecked against measurements", "r²SCAN": -2.31, "HSE06": -2.36, "PBEsol": -2.34}, {"member": "amorphous HfO₂ with 6.7 OH per nm²", "note": "1s of F in TiF4, bonded to Ti, and to Hf of the surface; counted from free TiF4's F bonded to Ti; its own record has a doubt; its sort is unchecked against measurements", "r²SCAN": -3.04, "HSE06": -3.07, "PBEsol": -3.11}], "agreement": {"margin": 0.1, "all methods": {"on_each_member's_sign": {"agree": 3, "disagree": 0}, "on_each_pair's_order": {"agree": 3, "disagree": 0}}, "HSE06 against r²SCAN": {"on_each_member's_sign": {"agree": 3, "disagree": 0}, "on_each_pair's_order": {"agree": 3, "disagree": 0}, "mean_difference": -0.0433, "mean_absolute_difference_as_percent_of_the_mean_size": 1.6, "mean_absolute_difference_in_changes_between_members_as_percent_of_their_mean_size": 2.7}, "PBEsol against r²SCAN": {"on_each_member's_sign": {"agree": 3, "disagree": 0}, "on_each_pair's_order": {"agree": 3, "disagree": 0}, "mean_difference": -0.05, "mean_absolute_difference_as_percent_of_the_mean_size": 1.8, "mean_absolute_difference_in_changes_between_members_as_percent_of_their_mean_size": 5.5}}}, {"quantity": "shift from the substrate's own line, of a surface atom that the species has changed, in eV", "methods_and_checks": ["Plane-wave PAW DFT in VASP 6.6.1, as the difference of total energies with and without a core hole, corrected on a surface for the hole's periodic images. Each functional takes the same structure, which r²SCAN+rVV10 in our DFT code relaxed, mostly from a learned potential's proposal. Each element's binding energies are tied to one measured line, so the functionals' agreement on their size shows little, and it's their changes between members that test them. The runs have a frozen core, and on our test molecules r²SCAN's 2p shifts of Al, Si, P and S were on average 6 to 7% larger than all-electron PySCF's, by up to 0.6 eV, and some metals' were off by as large a share or more. A small shift whose initial- and final-state parts nearly cancel can be off by a larger one. A member with unlike atoms of an element gives the sort that its note names. Unless the quantity names an element, that atom can be of another element from one member to the next, as the one that binds comes first. Outside metals each face has its own zero, its vacuum level, so a change of binding energy between faces includes that of their potentials, and spectra wouldn't show it as it stands. Members can differ in their site and coverage, and their own records have the known errors."], "members": [{"member": "amorphous Al₂O₃ with 7.2 OH per nm²", "note": "1s of surface O bonded to 3 Al, and to Ti of the species; its own record has a doubt; its sort is unchecked against measurements", "r²SCAN": -0.09, "HSE06": -0.03, "PBEsol": -0.05}, {"member": "amorphous SiO₂ with 4.1 OH per nm²", "note": "1s of surface O bonded to H and Si, and to Ti of the species; the mean of 1 at 0.35 and 1 at 1.33 in r²SCAN; its sort is unchecked against measurements", "r²SCAN": 0.84, "HSE06": 0.9, "PBEsol": 0.78}, {"member": "amorphous HfO₂ with 6.7 OH per nm²", "note": "4f7/2 of surface Hf bonded to 6 O, and to F of the species; its own record has a doubt; its sort is unchecked against measurements", "r²SCAN": 0.69, "HSE06": 0.74, "PBEsol": 0.63}], "agreement": {"margin": 0.1, "all methods": {"on_each_member's_sign": {"agree": 2, "disagree": 0, "too_close_to_tell": 1}, "on_each_pair's_order": {"agree": 3, "disagree": 0}}, "HSE06 against r²SCAN": {"on_each_member's_sign": {"agree": 2, "disagree": 0, "too_close_to_tell": 1}, "on_each_pair's_order": {"agree": 3, "disagree": 0}, "mean_difference": 0.0567, "mean_absolute_difference_as_percent_of_the_mean_size": 10.5, "mean_absolute_difference_in_changes_between_members_as_percent_of_their_mean_size": 1.1}, "PBEsol against r²SCAN": {"on_each_member's_sign": {"agree": 2, "disagree": 0, "too_close_to_tell": 1}, "on_each_pair's_order": {"agree": 3, "disagree": 0}, "mean_difference": -0.0267, "mean_absolute_difference_as_percent_of_the_mean_size": 9.9, "mean_absolute_difference_in_changes_between_members_as_percent_of_their_mean_size": 10.8}}}]}